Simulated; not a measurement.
{"formula": "HoCr6Ge6", "space_group": "Amm2", "property": "electric field gradients and quadrupole couplings", "method": {"name": "r²SCAN", "program": "our DFT code", "known_error": "In our tests on 74 crystals, none a known magnet or with a U, 83 quadrupole couplings lay typically 10% from the measured ones, but small ones can be far off, and in four salts with nearly degenerate d orbitals Fe's Mössbauer splittings were mostly 1.6 to 3 times too large."}, "notes": ["The gradients are for atoms at rest. Vzz is the tensor's principal value of largest size. A coupling is the size of eQVzz/h, for the isotope's tabulated quadrupole moment Q (Stone, IAEA, INDC(NDS)-0833, 2021). A site's number counts its element's sites in the structure's order.", "The gradients are those of the magnetic state, whose order, uneven filling of the orbitals or slight distortion can give a site a gradient or an asymmetry that the structure's symmetry forbids. Where it makes a site's atoms differ, the largest is given. An NQR line leaves out the hyperfine field of that order, which would split it.", "In our tests on five metals of lanthanides with 4f in the core, each relaxed in both codes, our DFT code's and VASP's gradients at atoms other than the lanthanide and Pt differed by up to a quarter, and small ones and their asymmetries by more.", "Any hyperfine field from the 4f moments of Ho is left out.", "The remaining notes are on the crystal's structure and ground state.", "Ho is calculated as trivalent, with its 4f electrons held in the core, so their moment and levels are left out. Its PAW file is pslibrary's, regenerated with an added f projector that was set by agreement with VASP.", "r²SCAN puts the magnetic metals Cr, Fe and Co too low in energy beside many of their compounds, so one that has been made can seem unstable, most of all where that element is among its competing phases.", "r²SCAN can give a metal moments that are too large, or that the real one lacks, and can choose the wrong order.", "r²SCAN's large moments on Cr made several metals' volumes over 5% too large in our tests."], "caution": "Some of these results are doubtful; see the notes after them.", "structure": {"cell": {"a": 8.276, "b": 9.348, "c": 5.276}, "sites": [["Ho", "2a", 0, 0, 0], ["Cr", "4c", 0.2527, 0, 0.4789], ["Cr", "8f", 0.2505, 0.2437, 0.2613], ["Ge", "4c", 0.3466, 0, 0.9792], ["Ge", "4d", 0, 0.1619, 0.5073], ["Ge", "4e", 0.5, 0.1646, 0.5137]], "relaxed_in": "r²SCAN", "starting_structure": "a calculated one from the Materials Project"}, "values": {"sites": {"Ho": {"Vzz_1e21_V_per_m2": null}, "Cr1": {"Vzz_1e21_V_per_m2": -2.23, "asymmetry": 0.36, "Vzz_axis": "along b", "isotope": "53Cr", "quadrupole_coupling_size_MHz": 8.09, "highest_NQR_line_MHz": 4.13}, "Cr2": {"Vzz_1e21_V_per_m2": -3.01, "asymmetry": 0.13, "Vzz_axis": "at 26° to its shortest bond (to Cr)", "isotope": "53Cr", "quadrupole_coupling_size_MHz": 10.9, "highest_NQR_line_MHz": 5.47}, "Ge1": {"Vzz_1e21_V_per_m2": -4.02, "asymmetry": 0.66, "isotope": "73Ge", "quadrupole_coupling_size_MHz": 19.1, "highest_NQR_line_MHz": 3.06}, "Ge2": {"Vzz_1e21_V_per_m2": -9.76, "asymmetry": 0.54, "isotope": "73Ge", "quadrupole_coupling_size_MHz": 46.3, "highest_NQR_line_MHz": 7.52}, "Ge3": {"Vzz_1e21_V_per_m2": -14.5, "asymmetry": 0.17, "isotope": "73Ge", "quadrupole_coupling_size_MHz": 68.8, "highest_NQR_line_MHz": 11.4}}}, "ground_state": {"method": "r²SCAN", "program": "our DFT code", "energy_above_hull_meV_per_atom": 9, "magnetic_order_without_4f_moments": "antiferromagnetic"}, "notes_on_the_results": {"notes": ["In 10²¹ V/m², Vzz comes out as +4.62 (asymmetry 0.14) at Ho. That isn't given as a value, since the 4f electrons are frozen as a round shell, which leaves out their own gradient.", "By Löwdin's projections, Cr1's d orbitals hold 5.11 electrons, and dxy + dx²−y² − (dxz + dyz)/2 − dz² is −0.01, with z along the axis of Vzz; Cr2's d orbitals hold 5.08 electrons, and dxy + dx²−y² − (dxz + dyz)/2 − dz² is −0.07, with z along the axis of Vzz. These counts move charge from anions to cations, so they compare only between sites with like neighbours, and to about 0.03 electron. A positive imbalance makes Vzz more positive, but uneven p orbitals, which aren't counted, often outweigh it.", "At Ge1, Ge2 and Ge3, a coarser mesh of k-points may change the gradient by up to a quarter, or by 0.04 × 10²¹ V/m² where it is small.", "The remaining notes are on the crystal's structure and ground state.", "The crystal's relaxation began in space group P6/mmm with 13 atoms in the primitive cell, and didn't keep that symmetry.", "One compound that might be among its lowest competing phases, Cr₁₁Ge₈ (from the Materials Project, space group Pnma, with 76 atoms in its primitive cell), went uncalculated, so the energy above the hull may be too low.", "A non-collinear magnetic order, of which none was calculated, is likely to be lower."]}, "run_times": {"this_property": ["Our DFT code, r²SCAN single point with electric field gradients, 2 runs (26 atoms, spin-polarised): 68 s (144 k-points) and 2.4 min (240 k-points) on 16 vCPUs (AMD EPYC).", "Our DFT code, r²SCAN single point (26 atoms, 224 k-points, spin-polarised): 3.0 min on 16 vCPUs (AMD EPYC).", "Together these used 1.7 vCPU-hours."]}}